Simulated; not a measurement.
{"step": "Al(C2H5)2Cl* → Al(C2H5)2* + Cl*", "face": "Al₃Ti(110)", "about": "Part of a network of reactions for the thermal atomic layer deposition of Al3Ti on itself. The slab was cut from the crystal at rev-vdW-DF2's lattice (a = 3.833, c = 8.610 Å), and is 8.1 Å thick, with its lowest 57% of atoms held and Al outermost. In rev-vdW-DF2 it had the lowest surface energy of 23 endings of 9 low-index faces that aren't polar, each in its smallest cell, at chemical potentials midway between those of the film's equilibria with its two neighbouring solids. In rev-vdW-DF2's tests of this slab with Cl, CO and an adatom, a finer k-mesh than the energies' moved an energy of adsorption by up to 0.03 eV (1.9%), a wider cell (where the site was the same) by 0.007 eV (0.5%), and more held layers by 0.07 eV (4.5%), where the percentages are of those energies' mean size.", "method": "Plane-wave PAW DFT in our DFT code. rev-vdW-DF2 made the structures and vibrations, from starts that learned potentials proposed, and r²SCAN+rVV10, optB88-vdW and RPBE are single points on those structures. optB88-vdW is close kin to rev-vdW-DF2, so their agreement shows little, and RPBE has no dispersion, so it binds large fragments too weakly. A star marks what is adsorbed. Each fragment is alone in its cell on a clean face, where a film that grows is crowded and rough. Energies are electronic, with no zero-point energy unless they say so. The slab is Al66Ti18, with its lowest 48 atoms held, in a cell of 1.40 nm² by 27.5 Å, with a dipole correction. Its k-mesh is 2×2 shifted for structures and 3×3 shifted for energies, which are extrapolated from a Gaussian smearing of 0.2 eV. Each energy had a search for lower electronic states. rev-vdW-DF2's also tested for a magnet, and the other methods have spin only where it found one. Wavenumbers are with the slab held still, so by the reduced mass the stretch of a bond to one of its atoms is too low, by up to about half where that atom is much the lighter. Reactants and products are each at their lowest found, and apart, from runs that aren't among those timed here. Free molecules and solids were relaxed in rev-vdW-DF2 too, in cells and meshes of their own, and each method has one cutoff for them and the slab. Atoms count as bonded within 1.22 times the sum of their covalent radii plus 0.1 Å, and hollows of different stacking aren't told apart.", "search": "The learned potential PET-MAD began 18 scans and 40 guesses with the bonds half made, and refined the lowest, which it also tried at 24 other places. Another learned potential climbed from 32 copies of the lowest tops. DFT tried 4 of the lowest paths, and a lower one may exist. Moves between sites and conformers are taken to be faster than the step. One calculator jumped between all these structures, which is the likely cause of any warning on its trajectory's energy.", "known_errors": ["Against 15 barriers of small molecules on Ru, Rh, Ir and NiAl, derived from measurements (three are those of functionals that match molecular beams, one of them RPBE), the mean absolute error was 0.41 eV (46% of the mean size) in rev-vdW-DF2, 0.50 (55%) in r²SCAN+rVV10, 0.35 (39%) in optB88-vdW and 0.16 (18%) in RPBE. On average rev-vdW-DF2 put the 7 from the gas 0.56 eV (77%) too low, the 5 splittings on the surface 0.29 eV (31%) too low and the 3 recombinations 0.28 eV (22%) too high. In rev-vdW-DF2, 29 differences between them of over 0.2 eV (0.87 on average) were 58% off, and 86% had the right sign. So rev-vdW-DF2 missed our pass mark (0.2 eV and 25%, with differences under 50% off and 85% right in sign). RPBE met it. Trends between faces are barely tested. No measured case had a halogen, a precursor or a large ligand, or was on Mo or a silicide.", "In all 26 whole reactions that were checked against tabulated enthalpies (of metal halides, carbonyls and RuO₄), all four methods put the way from the gaseous precursor to the film too far uphill, by a mean 1.6 to 1.9 eV a molecule (47% to 57% of the mean size). Their spread doesn't show this error, and how it's shared among the steps is unknown.", "A random 162 steps were searched again on PET-MAD alone, about three times as hard and from another seed. In rev-vdW-DF2 its top was over 0.1 eV lower (about 14% of a typical barrier) in 24, and that much higher in 11. Only 10 of the lower ones were converged saddles that lead to the products, and those were at most 0.5 eV lower.", "As a test of the program alone, VASP made r²SCAN+rVV10 single points on the same structures for 1099 steps of smaller fragments without spin. Its barriers differed from our DFT code's by a mean 0.004 eV (0.6% of their mean size), and by at most 0.03."], "outcome": "On the lowest proposed path DFT couldn't converge this step's saddle, so the barrier is only an estimate, which may be too high or too low. The top is no stationary point: DFT relaxed it with its reacting coordinates held where PET-MAD's path was highest, and with springs on any other bond within the adsorbate that was about to part. ", "reaction_energy_eV": {"rev-vdW-DF2": 0.02, "r²SCAN+rVV10": 0.0, "optB88-vdW": 0.03, "RPBE": -0.08, "range": "0.11 eV, of values near zero (0.03 eV without RPBE)", "signs": "too near zero to tell"}, "in_rev-vdW-DF2": {"apart": {"Al(C2H5)2Cl*": "Al to 2 Al and 1 Ti; Cl to 1 Al", "Al(C2H5)2*": "Al to 4 Al and 1 Ti", "Cl*": "Cl to 2 Al"}, "at_the_top": {"bonds_to_the_slab_Å": {"Al1–Al(s)": [2.64, 2.93, 2.94], "Al1–Ti(s)": [2.68], "C9–Al(s)": [2.13], "Cl16–Al(s)": [2.33, 2.82]}, "own_bonds_Å": {"Al1–C2": 1.99, "C2–C5": 1.54, "Al1–C9": 2.41, "C9–C12": 1.53}, "bader_charge_e": -1.31, "bader_charges_e": {"Al1": 1.04, "C2": -0.64, "C5": 0.02, "C9": -0.8, "C12": 0.03, "Cl16": -0.84}, "work_function_eV": {"clean": 4.3, "with_it": 4.26}, "d_band_centre_of_the_bonded_atoms_when_clean_eV": 1.23, "largest_move_of_a_slab_atom_Å": 0.2, "wavenumbers_cm-1": "61i 14i 47 59 74 80 107 113 141 174 186 203 222 232 263 281 363 519 581 618 874 898 932 934 975 978 1161 1164 1197 1206 1361 1364 1374 1393 1427 1434 1443 1450 2855 2903 2905 2910 2918 2947 2964 2965 2968 3010"}}, "notes": ["No barrier was sought between the gas and its adsorbed state.", "In r²SCAN+rVV10 the top lies below the reactants or the products, so the barrier is only the rise to the higher of those."], "run_times": ["a search for a fragment's poses with the learned potential PET-MAD (100 atoms): 814 s on 16 vCPUs (Intel Xeon).", "a search for a step's saddles with the learned potential PET-MAD (100 atoms): 602 s on 16 vCPUs (Intel Xeon).", "rev-vdW-DF2 search for a saddle and its ends in our DFT code, with the learned potential PET-MAD choosing the steps, 2 runs (100 atoms): 160 to 1,200 s each on 16 vCPUs (AMD EPYC).", "rev-vdW-DF2 relaxation of a slab in our DFT code (84 atoms): 22 s on 16 vCPUs (AMD EPYC).", "rev-vdW-DF2 single point on a slab in our DFT code, with a search for lower electronic states, 3 runs (84 to 100 atoms): 15 to 618 s each on 16 vCPUs (AMD EPYC, Intel Xeon).", "r²SCAN+rVV10 single point on a slab in our DFT code, with a search for lower electronic states, 2 runs (84 to 100 atoms): 85 to 243 s each on 16 vCPUs (AMD EPYC, Intel Xeon).", "optB88-vdW single point on a slab in our DFT code, with a search for lower electronic states, 2 runs (84 to 100 atoms): 29 to 40 s each on 16 vCPUs (AMD EPYC).", "RPBE single point on a slab in our DFT code, with a search for lower electronic states, 2 runs (84 to 100 atoms): 21 to 31 s each on 16 vCPUs (AMD EPYC).", "searches for saddles and their ends with a learned potential, and not DFT (100 atoms): 36 s on one shared H100.", "rev-vdW-DF2 force constants of an adsorbate by finite differences in our DFT code, 3 runs (100 atoms): 859 to 1,196 s each on 16 vCPUs (Intel Xeon)."]}